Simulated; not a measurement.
{"series": "Wet etching by H₂SO₄, with 3 further water molecules: Si(OH)₃ bound to SiH₃ through a bridge", "what_changes": "the bridge", "about": "These values are gathered from the members' own records, and the series may have further members that aren't given here. A pair of members is compared in the methods that have both. The methods disagree on it if two put it in opposite orders, each by more than any stated margin, and it's otherwise too close to tell if one is within that margin. Signs are counted likewise. A percentage is null where the mean size is within the margin. Agreement between methods doesn't show that they're right.", "quantities": [{"quantity": "the free-energy barrier at 25 °C, in kJ/mol, as the largest rise from the separate reactants, their complex or an intermediate", "methods_and_checks": ["Each cluster is a free molecule, whose name gives the bond that breaks after a dash, or as atoms 1 and 2 of its SMILES, and one step's rate isn't a film's etch rate. The functionals' values are def2-TZVPD single points by PySCF 2.15.1, in SMD water unless another continuum is named, on B3LYP-D4's structures, which a learned potential proposed, and with B3LYP-D4's vibrations. Any CCSD(T) is Psi4 1.11's DLPNO, with MP2's correction to the basis limit and ωB97M-V's solvation. The separate reactants are the cluster alone, and the etchant with its waters, each at 1 mol/L but for water, which is pure. Every method's barrier is along the path whose top is the lowest found by ωB97M-V, though it may start from a minimum beside that path, and every method's highest free energy is on that same path, which needn't be the lowest by the other methods. These calculations missed their check against measurements. ωB97M-V's barriers are 13 kJ/mol (17%) off on average for molecules in water, and order 49 of 53 clearly different pairs rightly, but its differences are about as far off as the measured ones are large. Against films' etch rates it's 27 kJ/mol (30%) off for Si, Ge and their compounds, and 44 (54%) too low for metals' oxides. It orders only 24 of 35 clear pairs of films rightly, and wrongly makes nitride faster than silica in dilute HF, and Ge slower than Si in H₂O₂.", "The etchant's parts start together, and the cost of bringing them together from a dilute bath is left out."], "members": [{"member": "Si(OH)₃–OSiH₃", "note": "Associative. Its zero leaves out the coming together of HSO₄⁻ and H₃O⁺ from a dilute bath, whose free energy is +21 kJ/mol by ωB97M-V at 1 mol/L, from three waters round each.", "ωB97M-V": 65.8, "PBE0-D3(BJ)": 69.2, "r²SCAN-D4": 66.5, "LC-ωPBE-D3(BJ)": 69.9, "ωB97M-V in C-PCM": 65.0}, {"member": "Si(OH)₃–NHSiH₃", "note": "Associative. Its zero leaves out the coming together of HSO₄⁻ and H₃O⁺ from a dilute bath, whose free energy is +21 kJ/mol by ωB97M-V at 1 mol/L, from three waters round each.", "ωB97M-V": 29.0, "PBE0-D3(BJ)": 29.0, "r²SCAN-D4": 25.9, "LC-ωPBE-D3(BJ)": 29.6, "ωB97M-V in C-PCM": 29.7}, {"member": "Si(OH)₃–N(SiH₃)₂", "note": "Associative. Its zero leaves out the coming together of HSO₄⁻ and H₃O⁺ from a dilute bath, whose free energy is +21 kJ/mol by ωB97M-V at 1 mol/L, from three waters round each.", "ωB97M-V": 41.8, "PBE0-D3(BJ)": 46.4, "r²SCAN-D4": 45.8, "LC-ωPBE-D3(BJ)": 43.3, "ωB97M-V in C-PCM": 28.4}], "agreement": {"margin": 4.0, "all methods": {"on_each_member's_sign": {"agree": 3, "disagree": 0}, "on_each_pair's_order": {"agree": 2, "disagree": 0, "too_close_to_tell": 1}}, "PBE0-D3(BJ) against ωB97M-V": {"on_each_member's_sign": {"agree": 3, "disagree": 0}, "on_each_pair's_order": {"agree": 3, "disagree": 0}, "mean_difference": 2.67, "mean_absolute_difference_as_percent_of_the_mean_size": 5.9, "mean_absolute_difference_in_changes_between_members_as_percent_of_their_mean_size": 12.5}, "r²SCAN-D4 against ωB97M-V": {"on_each_member's_sign": {"agree": 3, "disagree": 0}, "on_each_pair's_order": {"agree": 3, "disagree": 0}, "mean_difference": 0.533, "mean_absolute_difference_as_percent_of_the_mean_size": 5.7, "mean_absolute_difference_in_changes_between_members_as_percent_of_their_mean_size": 19.3}, "LC-ωPBE-D3(BJ) against ωB97M-V": {"on_each_member's_sign": {"agree": 3, "disagree": 0}, "on_each_pair's_order": {"agree": 3, "disagree": 0}, "mean_difference": 2.07, "mean_absolute_difference_as_percent_of_the_mean_size": 4.5, "mean_absolute_difference_in_changes_between_members_as_percent_of_their_mean_size": 9.5}, "ωB97M-V in C-PCM against ωB97M-V": {"on_each_member's_sign": {"agree": 3, "disagree": 0}, "on_each_pair's_order": {"agree": 2, "disagree": 0, "too_close_to_tell": 1}, "mean_difference": -4.5, "mean_absolute_difference_as_percent_of_the_mean_size": 10.9, "mean_absolute_difference_in_changes_between_members_as_percent_of_their_mean_size": 38.3}}}, {"quantity": "the path's highest free energy above the separate reactants at 25 °C, in kJ/mol", "methods_and_checks": ["Each cluster is a free molecule, whose name gives the bond that breaks after a dash, or as atoms 1 and 2 of its SMILES, and one step's rate isn't a film's etch rate. The functionals' values are def2-TZVPD single points by PySCF 2.15.1, in SMD water unless another continuum is named, on B3LYP-D4's structures, which a learned potential proposed, and with B3LYP-D4's vibrations. Any CCSD(T) is Psi4 1.11's DLPNO, with MP2's correction to the basis limit and ωB97M-V's solvation. The separate reactants are the cluster alone, and the etchant with its waters, each at 1 mol/L but for water, which is pure. Every method's barrier is along the path whose top is the lowest found by ωB97M-V, though it may start from a minimum beside that path, and every method's highest free energy is on that same path, which needn't be the lowest by the other methods. These calculations missed their check against measurements. ωB97M-V's barriers are 13 kJ/mol (17%) off on average for molecules in water, and order 49 of 53 clearly different pairs rightly, but its differences are about as far off as the measured ones are large. Against films' etch rates it's 27 kJ/mol (30%) off for Si, Ge and their compounds, and 44 (54%) too low for metals' oxides. It orders only 24 of 35 clear pairs of films rightly, and wrongly makes nitride faster than silica in dilute HF, and Ge slower than Si in H₂O₂.", "The etchant's parts start together, and the cost of bringing them together from a dilute bath is left out."], "members": [{"member": "Si(OH)₃–OSiH₃", "ωB97M-V": 65.8, "PBE0-D3(BJ)": 69.2, "r²SCAN-D4": 66.5, "LC-ωPBE-D3(BJ)": 69.9, "ωB97M-V in C-PCM": 65.0}, {"member": "Si(OH)₃–NHSiH₃", "ωB97M-V": 29.0, "PBE0-D3(BJ)": 28.8, "r²SCAN-D4": 25.9, "LC-ωPBE-D3(BJ)": 29.6, "ωB97M-V in C-PCM": 23.0}, {"member": "Si(OH)₃–N(SiH₃)₂", "ωB97M-V": 41.8, "PBE0-D3(BJ)": 46.4, "r²SCAN-D4": 45.8, "LC-ωPBE-D3(BJ)": 43.3, "ωB97M-V in C-PCM": 28.4}], "agreement": {"margin": 4.0, "all methods": {"on_each_member's_sign": {"agree": 3, "disagree": 0}, "on_each_pair's_order": {"agree": 3, "disagree": 0}}, "PBE0-D3(BJ) against ωB97M-V": {"on_each_member's_sign": {"agree": 3, "disagree": 0}, "on_each_pair's_order": {"agree": 3, "disagree": 0}, "mean_difference": 2.6, "mean_absolute_difference_as_percent_of_the_mean_size": 6.0, "mean_absolute_difference_in_changes_between_members_as_percent_of_their_mean_size": 13.0}, "r²SCAN-D4 against ωB97M-V": {"on_each_member's_sign": {"agree": 3, "disagree": 0}, "on_each_pair's_order": {"agree": 3, "disagree": 0}, "mean_difference": 0.533, "mean_absolute_difference_as_percent_of_the_mean_size": 5.7, "mean_absolute_difference_in_changes_between_members_as_percent_of_their_mean_size": 19.3}, "LC-ωPBE-D3(BJ) against ωB97M-V": {"on_each_member's_sign": {"agree": 3, "disagree": 0}, "on_each_pair's_order": {"agree": 3, "disagree": 0}, "mean_difference": 2.07, "mean_absolute_difference_as_percent_of_the_mean_size": 4.5, "mean_absolute_difference_in_changes_between_members_as_percent_of_their_mean_size": 9.5}, "ωB97M-V in C-PCM against ωB97M-V": {"on_each_member's_sign": {"agree": 3, "disagree": 0}, "on_each_pair's_order": {"agree": 3, "disagree": 0}, "mean_difference": -6.73, "mean_absolute_difference_as_percent_of_the_mean_size": 14.8, "mean_absolute_difference_in_changes_between_members_as_percent_of_their_mean_size": 34.2}}}, {"quantity": "the free energy of the whole reaction with the neutral reagent, between separate molecules with no explicit water at 25 °C, in kJ/mol", "methods_and_checks": ["Each cluster is a free molecule, whose name gives the bond that breaks after a dash, or as atoms 1 and 2 of its SMILES, and one step's rate isn't a film's etch rate. The functionals' values are def2-TZVPD single points by PySCF 2.15.1, in SMD water unless another continuum is named, on B3LYP-D4's structures, which a learned potential proposed, and with B3LYP-D4's vibrations. Any CCSD(T) is Psi4 1.11's DLPNO, with MP2's correction to the basis limit and ωB97M-V's solvation. The separate reactants are the cluster alone, and the etchant with its waters, each at 1 mol/L but for water, which is pure.", "Against eight measured equilibria, ωB97M-V's net reactions are 28 kJ/mol (109%) too favourable for the four in which HF replaces a borate's OH, and 6 (47%) off on average for the rest."], "members": [{"member": "Si(OH)₃–OSiH₃", "ωB97M-V": 19.1, "PBE0-D3(BJ)": 19.3, "r²SCAN-D4": 19.0, "LC-ωPBE-D3(BJ)": 19.5, "CCSD(T)": 20.1, "ωB97M-V in C-PCM": 19.7}, {"member": "Si(OH)₃–NHSiH₃", "ωB97M-V": -23.0, "PBE0-D3(BJ)": -20.9, "r²SCAN-D4": -25.3, "LC-ωPBE-D3(BJ)": -20.6, "CCSD(T)": -23.3, "ωB97M-V in C-PCM": -27.2}, {"member": "Si(OH)₃–N(SiH₃)₂", "ωB97M-V": -25.3, "PBE0-D3(BJ)": -22.9, "r²SCAN-D4": -28.0, "LC-ωPBE-D3(BJ)": -21.3, "CCSD(T)": -26.3, "ωB97M-V in C-PCM": -27.7}], "agreement": {"margin": 4.0, "all methods": {"on_each_member's_sign": {"agree": 3, "disagree": 0}, "on_each_pair's_order": {"agree": 2, "disagree": 0, "too_close_to_tell": 1}}, "PBE0-D3(BJ) against ωB97M-V": {"on_each_member's_sign": {"agree": 3, "disagree": 0}, "on_each_pair's_order": {"agree": 2, "disagree": 0, "too_close_to_tell": 1}, "mean_difference": 1.57, "mean_absolute_difference_as_percent_of_the_mean_size": 7.0, "mean_absolute_difference_in_changes_between_members_as_percent_of_their_mean_size": 5.0}, "r²SCAN-D4 against ωB97M-V": {"on_each_member's_sign": {"agree": 3, "disagree": 0}, "on_each_pair's_order": {"agree": 2, "disagree": 0, "too_close_to_tell": 1}, "mean_difference": -1.7, "mean_absolute_difference_as_percent_of_the_mean_size": 7.6, "mean_absolute_difference_in_changes_between_members_as_percent_of_their_mean_size": 5.9}, "LC-ωPBE-D3(BJ) against ωB97M-V": {"on_each_member's_sign": {"agree": 3, "disagree": 0}, "on_each_pair's_order": {"agree": 2, "disagree": 0, "too_close_to_tell": 1}, "mean_difference": 2.27, "mean_absolute_difference_as_percent_of_the_mean_size": 10.1, "mean_absolute_difference_in_changes_between_members_as_percent_of_their_mean_size": 8.1}, "CCSD(T) against ωB97M-V": {"on_each_member's_sign": {"agree": 3, "disagree": 0}, "on_each_pair's_order": {"agree": 2, "disagree": 0, "too_close_to_tell": 1}, "mean_difference": -0.1, "mean_absolute_difference_as_percent_of_the_mean_size": 3.4, "mean_absolute_difference_in_changes_between_members_as_percent_of_their_mean_size": 4.5}, "ωB97M-V in C-PCM against ωB97M-V": {"on_each_member's_sign": {"agree": 3, "disagree": 0}, "on_each_pair's_order": {"agree": 2, "disagree": 0, "too_close_to_tell": 1}, "mean_difference": -2.0, "mean_absolute_difference_as_percent_of_the_mean_size": 10.7, "mean_absolute_difference_in_changes_between_members_as_percent_of_their_mean_size": 10.8}}}]}